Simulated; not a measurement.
{"formula": "Sc4PTe2S", "space_group": "P2/m", "property": "orbital make-up of the electronic states", "method": {"name": "r²SCAN, with Löwdin's projections of the states", "program": "our DFT code", "known_error": "In our tests on 61 crystals, our DFT code and VASP agreed within 0.05 eV on a centre and 1 point on a share nine times in ten, but another choice of orbitals often changes a share by 10 to 60% of itself, and typically moves a centre by 0.1 eV, or by 0.3 for an early metal's d and 0.7 for a metal's p."}, "notes": ["Our DFT code projects the states on free atoms' orbitals, made orthogonal by Löwdin's method, and our own script averages over energy, so counts and shares are approximate.", "A shell's centre is the mean energy of the middle 80% of its filled states, over all its element's atoms, and its marks are the means around their 10% and 90% points. Its count includes its share of the bonds, so a formally empty shell has one too.", "Energies are from the Fermi level, and states are counted down to −17 eV. A shell may have gaps between its marks, so its centre is a mean and needn't be a level. Weight in a distant band can pull a mark far out, and the centre too.", "Densities of states are of both spins, and are converged to about 5%, except beside narrow peaks and in dips. Those at the Fermi level are averaged over about 0.1 eV, so beside a steep edge they take in its tail.", "The rest of the states lies in shells that aren't named, such as most elements' outer s, or in no orbital, as between the atoms. Most metals' empty p shells aren't projected on, so their neighbours' counts and shares take in part of that weight.", "The d shell of Sc is wide enough to take in part of the neighbours' states, so its weight in the filled states and at the Fermi level can be too high.", "These states are calculated without spin–orbit coupling, which would split Te 5p."], "values": {"filled_shells": {"Sc 3d": {"electrons_per_atom": 1.9, "centre_eV": -2.94, "lower_mark_eV": null, "upper_mark_eV": -0.3}, "P 3p": {"electrons_per_atom": 4.1, "centre_eV": -3.69, "lower_mark_eV": -5.3, "upper_mark_eV": -2.8}, "Te 5s": {"electrons_per_atom": 1.7, "centre_eV": -12.31, "lower_mark_eV": -12.9, "upper_mark_eV": -11.2}, "Te 5p": {"electrons_per_atom": 4.7, "centre_eV": -3.89, "lower_mark_eV": -5.7, "upper_mark_eV": -2.3}, "S 3p": {"electrons_per_atom": 4.8, "centre_eV": -5.53, "lower_mark_eV": -6.3, "upper_mark_eV": -4.1}}, "states_at_the_fermi_level_per_eV_per_atom": 0.45, "mean_states_per_eV_per_atom_in_ranges_from_the_fermi_level": {"−1.5 to 0 eV": 0.26, "−0.3 to 0 eV": 0.44, "0 to 0.3 eV": 0.39, "0 to 1.5 eV": 0.84}, "shares_at_the_fermi_level_percent": {"Sc 3d": 86, "Te 5p": 4, "P 3p": 1, "S 3p": 1, "the rest": 7}, "states_at_the_fermi_level_per_eV_per_atom_of_its_element": {"Sc 3d": 0.78, "P 3p": 0.045, "Te 5s": 0.005, "Te 5p": 0.081, "S 3p": 0.035}}, "structure": {"cell": {"a": 6.727, "b": 3.886, "c": 6.986, "beta": 108.72}, "sites": [["Sc", "2m", 0.2614, 0, 0.7975], ["Sc", "2n", 0.2297, 0.5, 0.2031], ["P", "1a", 0, 0, 0], ["Te", "1f", 0, 0.5, 0.5], ["Te", "1g", 0.5, 0, 0.5], ["S", "1e", 0.5, 0.5, 0]], "relaxed_in": "r²SCAN", "starting_structure": "a calculated one from the Alexandria database"}, "ground_state": {"method": "r²SCAN", "program": "our DFT code", "energy_above_hull_meV_per_atom": 36, "magnetic_order": "none"}, "notes_on_the_results": {"notes": ["Part of Sc 3d lies far down, among the s bands, which pull its lower mark down to −8.0 eV, so that isn't given as a value.", "Within 1.5 eV of the Fermi level the density of states, per eV and atom and averaged over about 0.1 eV, is highest (1.78) at the upper end of that range. Within 1.5 eV of the Fermi level it is lowest (0.058) at −1.40 eV."]}, "run_times": {"this_property": ["Our DFT code, r²SCAN single point with density of states (8 atoms, 324 k-points, 1,870-point k-mesh for the density of states): 33 s on 16 vCPUs (AMD EPYC)."]}}